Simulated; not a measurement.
{"formula": "Li2NiP2O7", "space_group": "P2_1", "property": "effective masses", "method": {"name": "r²SCAN+U without spin–orbit coupling or phonons, as the bare bands' conductivity masses, averaged over each edge's carriers at 300 K", "program": "The DFT code and BoltzTraP2 26.3.1"}, "notes": ["A carrier's mass is the harmonic mean over directions.", "The distance to the next band is the least at one k-point, among the states within 0.1 eV of the edge.", "The moments are held in their order, which a real crystal may have lost at 300 K. Another order, even of nearly the same energy, can halve or double a heavy mass.", "Values are capped at 50 mₑ. A heavier mass is only rough, and the interpolation's noise can make it far too light.", "These masses can depend strongly on the U, and with the same U two codes differed by a quarter in one of our tests. Real carriers in such a crystal may hop as small polarons, which are left out.", "Coordinates of k are in the reciprocal axes of the conventional cell.", "The remaining notes are on the crystal's structure and ground state.", "In our tests on oxides of divalent Mn or Ni, the gap in r²SCAN with a U was mostly too narrow, by up to 1.8 eV.", "r²SCAN+U can choose the wrong magnetic order, or give one to a crystal that really has none."], "caution": "Some of these results are doubtful; see the notes after them.", "structure": {"cell": {"a": 4.927, "b": 8.147, "c": 7.068, "beta": 109.23}, "sites": [["Li", "2a", 0.1483, 0, 0.4116], ["Li", "2a", 0.3343, 0.3276, 0.8508], ["Ni", "2a", 0.2968, 0.6867, 0.7797], ["P", "2a", 0.1061, 0.9987, 0.9811], ["P", "2a", 0.2891, 0.3902, 0.4141], ["O", "2a", 0.0776, 0.4946, 0.8824], ["O", "2a", 0.1058, 0.5172, 0.2462], ["O", "2a", 0.1187, 0.2331, 0.4016], ["O", "2a", 0.2699, 0.8394, 0.9953], ["O", "2a", 0.2994, 0.1481, 0.0154], ["O", "2a", 0.3213, 0.4794, 0.6099], ["O", "2a", 0.4203, 0.8645, 0.6128]], "relaxed_in": "r²SCAN+U (U = 2.4 eV on Ni)", "starting_structure": "a calculated one from the Materials Project"}, "values": {"electron_mass_mₑ": "over 50", "electron_masses_by_direction_mₑ": {"at 13° from [10−1]": "over 50", "along b": "over 50", "at 8° from [101]": "over 50"}, "electron_density_of_states_mass_mₑ": 26, "effective_density_of_conduction_states_at_300_K_per_cm3": 3.3e+21, "conduction_bottom_at": "zone-boundary point k = (0, 0.5, 0.5)", "distance_to_the_next_conduction_band_of_its_spin_eV": 0.09, "hole_mass_mₑ": 5.6, "hole_masses_by_direction_mₑ": {"at 16° from a": 2.8, "along b": 8.2, "at 16° from the normal to the ab plane": 19}, "hole_density_of_states_mass_mₑ": 9.2, "effective_density_of_valence_states_at_300_K_per_cm3": 6.9e+20, "valence_top_at": "zone-boundary point k = (0.5, 0, −0.5)", "distance_to_the_next_valence_band_of_its_spin_eV": 0.06}, "ground_state": {"method": "r²SCAN+U", "program": "dft", "energy_above_hull_meV_per_atom": 9, "magnetic_order": "antiferromagnetic"}, "notes_on_the_results": {"notes": ["Electrons, whose edge lies at the zone-boundary point k = (0, 0.5, 0.5): 65 mₑ at 13° from [10−1], 130 along b and 330 at 8° from [101], with a harmonic mean of 120. Their density-of-states mass, with all bands and valleys, is 25.7 mₑ. At the edge's own wavevector, the next band of its spin lies 0.12 eV higher. Among the states within 0.1 eV of the edge, that vertical distance falls to about 0.09 eV.", "HSE06 puts the valence top at zone-boundary point k = (0.5, 0.5, 0), so the holes' masses may differ from these.", "The remaining notes are on the crystal's structure and ground state.", "Only estimates put some other structures of this formula higher, so one may still be lower. They rest partly on stored DFT results in the DFT code's r²SCAN+U+rVV10, shifted by a fit to the scale of the DFT code's r²SCAN+U, and partly on structures that a learned potential relaxed, and DFT didn't."], "on_the_method": {"known_error": "We have no test on magnets or on bands as narrow as its electrons' and holes', whose masses depend strongly on the functional and the U, and whose real carriers often hop as small polarons."}}, "run_times": {"this_property": ["r²SCAN+U single point with band energies, 5 runs (24 atoms, 144 k-points, spin-polarised): from 56 s (bands at 2 k-points) to 3.0 min (bands at 320 k-points) on 16 vCPUs (Intel Xeon), summing to 11 min.", "BoltzTraP2, band interpolation and Boltzmann transport (24 atoms, 12 bands, 367 irreducible k-points): 6 s on 4 vCPUs (Intel Xeon).", "Together these used 2.9 vCPU-hours."]}}